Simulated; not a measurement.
{"formula": "Y2Bi4S9", "space_group": "P-3c1", "property": "band gap under pressure", "method": {"name": "r²SCAN+rVV10, from cells of slightly less and more volume with the shape and atoms relaxed, at 0 K", "program": "dft", "known_error": "In our tests of r²SCAN on nine mostly stiff crystals without moments, the gap's dE/d ln V was on average 1.0 eV from the measured one and its dE/dP 7 meV per GPa, though a soft crystal's error per GPa can be many times that."}, "notes": ["The remaining notes are on the crystal's structure and ground state.", "Without spin–orbit coupling, the gap in r²SCAN+rVV10 of a compound of Pb, Bi or Po can be far wider than the real one, as it is in PbTe and Bi₂Te₃.", "With spin–orbit coupling a gap in r²SCAN+rVV10 is usually too narrow, so it needn't be nearer the real one than the gap without."], "caution": "Some of these results are doubtful; see the notes after them.", "values": {"gap_slope_with_pressure_meV_per_GPa": -9.4, "gap_slope_with_log_volume_eV": 0.65, "least_direct_gap_slope_with_log_volume_eV": 0.65, "hydrostatic_bulk_modulus_GPa": 68.8}, "structure": {"cell": {"a": 7.016, "c": 18.613}, "sites": [["Y", "4c", 0, 0, 0.1494], ["Bi", "4d", "1/3", "2/3", 0.0175], ["Bi", "4d", "1/3", "2/3", 0.3143], ["S", "6f", 0.2919, 0, 0.25], ["S", "12g", 0.035, 0.3605, 0.9161]], "relaxed_in": "r²SCAN+rVV10", "starting_structure": "a calculated one from the Alexandria database"}, "ground_state": {"method": "r²SCAN+rVV10", "program": "dft", "energy_above_hull_meV_per_atom": 52, "band_gap_eV": 1.84, "band_gap_with_spin_orbit_eV": 0.92, "magnetic_order": "none"}, "notes_on_the_results": {"notes": ["With 2% less and more volume (steps of 0.02 in ln V), and the shape and atoms relaxed, the pressure changes by +1.43 and −1.32 GPa, which is a bulk modulus of 68.8 GPa. Each 1% of volume changes a by 0.27% and c by 0.47%.", "The r²SCAN+rVV10 gap changes by −14 meV when squeezed and by +12 meV when stretched, so dE/d ln V is 0.65 eV and dE/dP is −9.4 meV per GPa.", "The gap stays direct, so the least direct gap has nearly the same slope.", "A slope of under 1 eV in the volume is within the method's error, so even its sign is unsure.", "Spin–orbit coupling more than halves the gap in r²SCAN+rVV10, so these values, which leave it out, may be far off.", "The remaining notes are on the crystal's structure and ground state.", "The ground state's band edges weren't searched for again with spin–orbit coupling, so its gap with that may be too wide."]}, "run_times": {"this_property": ["r²SCAN+rVV10 relaxation in a fixed cell, 7 runs (30 atoms, 54 k-points): from 19 s (2 steps) to 37 s (6 steps) on 16 vCPUs (AMD EPYC), summing to 3.1 min.", "r²SCAN+rVV10 single point with band energies, 3 runs (30 atoms, 36 k-points, bands at 13 k-points): 13 s each on 16 vCPUs (AMD EPYC), summing to 39 s.", "Together these used 60 vCPU-minutes."]}}